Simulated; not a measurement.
{"formula": "Na2PbNpO6", "space_group": "P2_1/c", "property": "electric field gradients and quadrupole couplings", "method": {"name": "r²SCAN", "program": "dft", "known_error": "In our tests on 74 crystals, none a known magnet or with a U, 83 quadrupole couplings lay typically 10% from the measured ones, but small ones can be far off, and in four salts with nearly degenerate d orbitals Fe's Mössbauer splittings were mostly 1.6 to 3 times too large."}, "notes": ["The gradients are for atoms at rest. Vzz is the tensor's principal value of largest size. A coupling is the size of eQVzz/h, for the isotope's tabulated quadrupole moment Q (Stone, IAEA, INDC(NDS)-0833, 2021). A site's number counts its element's sites in the structure's order.", "Spin–orbit coupling is left out, which can move the gradients at and beside Pb and Np. In our tests it moved some heavy elements' by next to nothing, and Bi's in Bi₂Se₃ by over half.", "We haven't compared a gradient at Pb with measurement, so the known error doesn't cover it.", "The gradients are those of the magnetic state, whose order, uneven filling of the orbitals or slight distortion can give a site a gradient or an asymmetry that the structure's symmetry forbids. Where it makes a site's atoms differ, the largest is given. An NQR line leaves out the hyperfine field of that order, which would split it.", "The remaining notes are on the crystal's structure and ground state.", "A partly filled 5f shell has several states in r²SCAN, and a calculation can end in one that is up to 0.1 eV per atom above the lowest, with another gap and another ranking of the magnetic orders.", "The ground state's moments on neptunium are the spins alone, without the orbital moments that spin–orbit coupling brings. The real moments on neptunium, and their order, may be quite different, or they may vanish.", "r²SCAN puts the filled 5f levels of neptunium too high and the empty ones too low, so the real gap may be much wider than r²SCAN's, as it was by 1.5 to 2 eV in our tests of three dioxides.", "With spin–orbit coupling a gap in r²SCAN is usually too narrow, so it needn't be nearer the real one than the gap without.", "r²SCAN can choose the wrong magnetic order, or give one to a crystal that really has none."], "caution": "Some of these results are doubtful; see the notes after them.", "structure": {"cell": {"a": 5.667, "b": 5.808, "c": 9.89, "beta": 124.86}, "sites": [["Na", "4e", 0.2394, 0.0425, 0.7488], ["Pb", "2a", 0, 0, 0], ["Np", "2d", 0.5, 0, 0.5], ["O", "4e", 0.1546, 0.1947, 0.4498], ["O", "4e", 0.2565, 0.7094, 0.4459], ["O", "4e", 0.3566, 0.0352, 0.2564]], "relaxed_in": "r²SCAN", "starting_structure": "a calculated one from the Alexandria database"}, "values": {"sites": {"Na": {"Vzz_1e21_V_per_m2": -0.69, "asymmetry": 0.03, "Vzz_axis": "at 50° to its shortest bond (to O)", "isotope": "23Na", "quadrupole_coupling_size_MHz": 1.74, "highest_NQR_line_MHz": 0.869}, "Pb": {"Vzz_1e21_V_per_m2": 5.03, "asymmetry": 0.86}, "Np": {"Vzz_1e21_V_per_m2": null}, "O1": {"Vzz_1e21_V_per_m2": 8.42, "asymmetry": 0.06, "isotope": "17O", "quadrupole_coupling_size_MHz": 5.21, "highest_NQR_line_MHz": 1.56}, "O2": {"Vzz_1e21_V_per_m2": 7.86, "asymmetry": 0.1, "isotope": "17O", "quadrupole_coupling_size_MHz": 4.87, "highest_NQR_line_MHz": 1.46}, "O3": {"Vzz_1e21_V_per_m2": 8.36, "asymmetry": 0.13, "isotope": "17O", "quadrupole_coupling_size_MHz": 5.18, "highest_NQR_line_MHz": 1.55}}}, "ground_state": {"method": "r²SCAN", "program": "dft", "energy_above_hull_meV_per_atom": 26, "magnetic_order": "antiferromagnetic"}, "notes_on_the_results": {"notes": ["In 10²¹ V/m², Vzz comes out as −11.9 (asymmetry 0.39) at Np. That isn't given as a value, since the f shell may be partly filled, and this calculation can't be relied on for which of its orbitals are filled.", "Among the atoms of Na, Vzz lies along 2 different directions.", "Where the asymmetry is near 1, Vzz's sign and axis say little."]}, "run_times": {"this_property": ["r²SCAN single point with electric field gradients (20 atoms, 150 k-points, spin-polarised): 65 s on 16 vCPUs (Intel Xeon)."]}}